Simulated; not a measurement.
{"formula": "Nb3Se5Cl7", "space_group": "P2_1/m", "property": "relaxed structure and ground state", "method": {"name": "r²SCAN", "program": "VASP 6.6.1", "in_general": "The crystal is relaxed with density functional theory in VASP, a plane-wave PAW code, using r²SCAN, a meta-GGA functional, with spin. DFT starts from a learned potential's guess (PET-MAD or PET-OMat) where that lies near the starting structure, and from the starting structure too where the guess goes far. A few collinear magnetic orders are tried wherever a moment survives, and the relaxation keeps the starting symmetry unless such an order lowers it. All this is at 0 K, for perfectly ordered crystals, without zero-point energy, spin–orbit coupling, a Hubbard U or long-range dispersion forces. VASP gives the energies, forces and stresses, and our own optimiser moves the atoms and the cell, with the stress corrected for the finite cutoff."}, "values": {"volume_Å3_per_atom": 26.96, "density_g_per_cm3": 3.78, "formation_energy_eV_per_atom": -1.206, "cohesive_energy_eV_per_atom": 3.93, "band_gap_eV": 1.34, "least_direct_gap_eV": 1.36, "magnetic_order": "none"}, "structure": {"cell": {"a": 8.03, "b": 12.711, "c": 8.349, "beta": 108.33}, "sites": [["Nb", "2e", 0.1007, 0.25, 0.023], ["Nb", "4f", 0.4753, 0.1094, 0.4415], ["Se", "2e", 0.0769, 0.25, 0.7447], ["Se", "4f", 0.2222, 0.5305, 0.3774], ["Se", "4f", 0.3273, 0.0257, 0.652], ["Cl", "2e", 0.2202, 0.25, 0.3755], ["Cl", "2e", 0.5571, 0.25, 0.6792], ["Cl", "2e", 0.6606, 0.25, 0.3554], ["Cl", "4f", 0.0924, 0.6183, 0.9572], ["Cl", "4f", 0.3461, 0.1169, 0.1076]], "relaxed_in": "r²SCAN", "starting_structure": "a measured one from the Crystallography Open Database", "before_relaxation": {"space_group": "P2_1/m", "cell": {"a": 7.599, "b": 12.675, "c": 8.051, "beta": 106.27}, "sites": [["Nb", "2e", 0.0939, 0.25, 0.0223], ["Nb", "4f", 0.4767, 0.11, 0.4392], ["Se", "2e", 0.0697, 0.25, 0.7369], ["Se", "4f", 0.213, 0.5303, 0.3756], ["Se", "4f", 0.315, 0.0265, 0.657], ["Cl", "2e", 0.2108, 0.25, 0.375], ["Cl", "2e", 0.5545, 0.25, 0.6819], ["Cl", "2e", 0.6762, 0.25, 0.3532], ["Cl", "4f", 0.1094, 0.6164, 0.9596], ["Cl", "4f", 0.354, 0.1182, 0.0983]]}}, "measured": ["Measured at an unlisted temperature: a = 7.599 Å, b = 12.675 Å, c = 8.051 Å and β = 106.27° (Rijnsdorp and Jellinek, Journal of Solid State Chemistry 28, 149, 1979; COD 1525157). The relaxed volume is 8.7% larger. In the measured cell, the relaxed fractional coordinates put every atom within 0.13 Å of its measured place."], "notes_on_the_results": {"notes": ["Relaxed Nb₃Se₅Cl₇: space group P2_1/m, 30 atoms in the primitive cell, 26.96 Å³ per atom, 3.78 g/cm³", "Neighbours: Nb1 has 1 Se at 2.27 Å and 5 Cl (2 at 2.32, 2 at 2.52 and 1 at 2.79 Å) [NbSeCl₅ octahedron, uneven bonds, angles 74 to 103°]. Nb2 has 4 Cl at 2.57 to 2.65 Å, 4 Se (2 at 2.62, 1 at 2.63 and 1 at 2.64 Å) and 1 Nb at 2.93 Å. Se1 has 1 Nb at 2.27 Å. Se2 and Se3 have 1 Se at 2.29 Å and 2 Nb at 2.62 to 2.64 Å. Cl1 has 3 Nb (2 at 2.64 and 1 at 2.79 Å). Cl2, Cl3 and Cl5 have 2 Nb at 2.52 to 2.65 Å (87 to 109° apart). Cl4 has 1 Nb at 2.32 Å.", "The strongest bonds, judged by their lengths, form chains, and the shortest contact between those is Se–Cl at 3.51 Å.", "Formation energy: −1.206 eV per atom, from bcc Nb (space group Im-3m), trigonal Se (space group P3_121) and Cl₂ molecules.", "Magnetism: no moments survive from a start with parallel spins.", "Band gap (r²SCAN): 1.34 eV, indirect, from the zone-boundary point k = (0.5, 0, 0) to the zone-boundary point k = (0, 0, 0.5). The least direct gap is 1.36 eV, at the zone-boundary point k = (0.5, 0, 0). Here k is in the reciprocal axes of the conventional cell."]}, "run_times": {"this_calculation": ["VASP, r²SCAN single point (30 atoms, 8 k-points, spin-polarised, light settings): 5.0 min on 16 vCPUs (Intel Xeon).", "The learned potential PET-OMat, finite-difference Hessian to precondition DFT's relaxation, 2 runs (30 atoms): 10 to 13 s each on 4 vCPUs (Intel Xeon).", "VASP, r²SCAN relaxation, 2 runs (30 atoms): 16 min (8 k-points, 4 steps) and 22 min (32 k-points, 3 steps) on 16 vCPUs.", "VASP, r²SCAN single point with band energies (30 atoms, 12 k-points, bands at 166 k-points): 51 min on 16 vCPUs (AMD EPYC).", "Together these used 25 vCPU-hours."]}}